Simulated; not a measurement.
{"fragment": "CH2CC", "formula": "C3H2", "face": "ScSi(010)", "about": "Part of a network of reactions for the thermal atomic layer deposition of ScSi on itself. The slab was cut from the crystal at rev-vdW-DF2's lattice (a = 3.975, b = 9.870, c = 3.658 Å), and is 7.6 Å thick, with its lowest 50% of atoms held and Sc and Si outermost. In rev-vdW-DF2 it had the lowest surface energy of 26 endings of 9 low-index faces that aren't polar, each in its smallest cell, at chemical potentials midway between those of the film's equilibria with its two neighbouring solids. In rev-vdW-DF2's tests of this slab with Cl, CO and an adatom, a finer k-mesh than the energies' moved an energy of adsorption by up to 0.01 eV (0.6%), a wider cell (where the site was the same) by 0.007 eV (0.3%), and more held layers by 0.02 eV (1.1%), where the percentages are of those energies' mean size. Its low work function can bring the program's warning of density in the vacuum, but 7.5 Å more vacuum moved the energies of HN(CH₃)₂, CH₃ and Br by at most 0.001 eV (0.1% of their binding).", "method": "Plane-wave PAW DFT. rev-vdW-DF2 made the structures and vibrations, from starts that learned potentials proposed, and r²SCAN+rVV10, optB88-vdW and RPBE are single points on those structures. optB88-vdW is close kin to rev-vdW-DF2, so their agreement shows little, and RPBE has no dispersion, so it binds large fragments too weakly. A star marks what is adsorbed. Each fragment is alone in its cell on a clean face, where a film that grows is crowded and rough. Energies are electronic, with no zero-point energy unless they say so. The slab is Sc32Si32, with its lowest 32 atoms held, in a cell of 1.16 nm² by 25 Å, with a dipole correction. Its k-mesh is 2×2 shifted for structures and 3×3 for energies, which are extrapolated from a Gaussian smearing of 0.2 eV. Each energy had a search for lower electronic states. rev-vdW-DF2's also tested for a magnet, and the other methods have spin only where it found one. Free molecules and solids were relaxed in rev-vdW-DF2 too, in cells and meshes of their own, and each method has one cutoff for them and the slab. Atoms count as bonded within 1.22 times the sum of their covalent radii plus 0.1 Å, and hollows of different stacking aren't told apart. Wavenumbers are with the slab held still, so by the reduced mass the stretch of a bond to one of its atoms is too low, by up to about half where that atom is much the lighter.", "search": "The learned potential PET-MAD relaxed 112 starts, which were made by docking it at random sites. It then tried 64 changes to the lowest. Another learned potential relaxed 144 more starts. DFT relaxed 5 of the proposed structures.", "known_errors": ["Against 9 binding energies of H, O and small molecules on Ru, Rh and Ir, derived from measurements, the mean absolute error was 0.33 eV (29% of the mean size) in rev-vdW-DF2, 0.49 (43%) in r²SCAN+rVV10, 0.33 (29%) in optB88-vdW and 0.29 (25%) in RPBE. In rev-vdW-DF2, all of them were too strong. RPBE's error is mostly that of NH₃ and two alkanes, which it binds too weakly or not at all. In rev-vdW-DF2, 7 differences between them of over 0.2 eV (0.61 on average) were 25% off, and 100% had the right sign. So rev-vdW-DF2 missed our pass mark (0.2 eV and 25%, with differences under 50% off and 85% right in sign). Trends between faces are barely tested. No measured case had a halogen, a precursor or a large ligand, or was on Mo or a compound.", "A random 75 early fragments were searched again, about three times as hard and from another seed. In rev-vdW-DF2 that found a state over 0.1 eV lower (3% of a mean formation energy) in 6 of them, by at most 0.8 eV. The larger ones among them had had about 50 to 65 starts on PET-MAD, where later ones have 112."], "first_starts_that_became_something_else_on_PET-MAD": {"cyclo[CCCH2]*": 1}, "formation_energy_eV": {"reaction": "3 CH4(g) → CH2CC* + 5 H2(g)", "rev-vdW-DF2": 3.66, "r²SCAN+rVV10": 4.09, "optB88-vdW": 3.53, "RPBE": 4.49, "range": "0.96 eV, 24% of their mean size (0.56 eV without RPBE)", "signs": "agree"}, "in_rev-vdW-DF2": {"bonded": "C to 3 Sc and 1 Si; C to 2 Sc; C to 1 Sc", "bonds_to_the_slab_Å": {"C1–Si(s)": [1.91], "C1–Sc(s)": [2.26, 2.59, 2.8], "C2–Sc(s)": [2.35, 2.48], "C3–Sc(s)": [2.53]}, "own_bonds_Å": {"C1–C2": 1.4, "C2–C3": 1.38, "C3–H4": 1.1, "C3–H5": 1.1}, "bader_charge_e": -2.08, "bader_charges_e": {"C1": -1.35, "C2": -0.48, "C3": -0.24, "H4": -0.01, "H5": -0.0}, "work_function_eV": {"clean": 2.93, "with_it": 3.37}, "d_band_centre_of_the_bonded_atoms_when_clean_eV": 1.38, "largest_move_of_a_slab_atom_Å": 0.44, "wavenumbers_cm-1": "126 191 215 254 338 379 544 692 749 1003 1025 1389 1475 2948 3036", "poses_and_their_eV_above_it_on_the_structures_mesh": [["C to 3 Sc and 1 Si; C to 2 Sc; C to 1 Sc", 0.0], ["C to 2 Sc; C to 1 Sc (×2)", 0.17], ["C to 2 Sc and 1 Si; C to 2 Sc; C to 1 Sc", 0.19]], "structure_Å": "C1 0.00 0.00 1.01; C2 1.11 -0.59 1.62; C3 2.10 -0.17 2.49; H4 2.03 0.79 3.03; H5 2.84 -0.88 2.87; Si(s) 0.40 0.08 -0.85; Sc(s) 0.17 2.63 0.06; Sc(s) -2.08 0.05 0.11; Sc(s) 0.62 -2.37 0.16; Sc(s) 3.00 0.03 0.13"}, "run_times": ["a search for a fragment's poses with the learned potential PET-MAD (69 atoms): 369 s on 16 vCPUs (AMD EPYC).", "relaxations with a learned potential, and not DFT (69 atoms): 22 s on one shared H100.", "rev-vdW-DF2 relaxation of a slab, 6 runs (64 to 69 atoms): 66 to 220 s each on 16 vCPUs (AMD EPYC, Intel Xeon).", "rev-vdW-DF2 single point on a slab, with a search for lower electronic states, 3 runs (64 to 69 atoms): 26 to 327 s each on 16 vCPUs (AMD EPYC, Intel Xeon).", "r²SCAN+rVV10 single point on a slab, with a search for lower electronic states, 2 runs (64 to 69 atoms): 99 to 103 s each on 16 vCPUs (AMD EPYC).", "optB88-vdW single point on a slab, with a search for lower electronic states, 2 runs (64 to 69 atoms): 34 to 85 s each on 16 vCPUs (AMD EPYC).", "RPBE single point on a slab, with a search for lower electronic states, 2 runs (64 to 69 atoms): 48 to 60 s each on 16 vCPUs (Intel Xeon).", "rev-vdW-DF2 force constants of an adsorbate by finite differences in the DFT code (69 atoms): 305 s on 16 vCPUs (AMD EPYC)."]}